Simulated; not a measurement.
{"formula": "Mg2TiRh3", "space_group": "P4/mmm", "property": "electric field gradients and quadrupole couplings", "method": {"name": "r²SCAN", "program": "dft", "known_error": "In our tests on 74 crystals, 83 quadrupole couplings of various elements lay typically 10% from the measured ones, and within 25% four times in five, though small ones can be far off."}, "notes": ["The gradients are for atoms at rest. Vzz is the tensor's principal value of largest size. A coupling is the size of eQVzz/h, for the isotope's tabulated quadrupole moment Q (Stone, IAEA, INDC(NDS)-0833, 2021). A site's number counts its element's sites in the structure's order."], "caution": "Some of these results are doubtful; see the notes after them.", "structure": {"cell": {"a": 3.086, "c": 9.266}, "sites": [["Mg", "2g", 0, 0, 0.3377], ["Ti", "1a", 0, 0, 0], ["Rh", "1d", 0.5, 0.5, 0.5], ["Rh", "2h", 0.5, 0.5, 0.1573]], "relaxed_in": "r²SCAN", "starting_structure": "a calculated one from the Open Quantum Materials Database"}, "values": {"sites": {"Mg": {"Vzz_1e21_V_per_m2": 0.0}, "Ti": {"Vzz_1e21_V_per_m2": 0.86, "asymmetry": 0.0, "Vzz_axis": "along c", "isotope": "49Ti", "quadrupole_coupling_size_MHz": 5.12, "highest_NQR_line_MHz": 1.1}, "Rh1": {"Vzz_1e21_V_per_m2": 2.61, "asymmetry": 0.0}, "Rh2": {"Vzz_1e21_V_per_m2": -3.61, "asymmetry": 0.0}}}, "ground_state": {"method": "r²SCAN", "program": "dft", "energy_above_hull_meV_per_atom": 24, "magnetic_order": "none"}, "notes_on_the_results": {"notes": ["At Mg, Vzz is under 0.005 in size, and is counted as zero.", "At Rh1 and Rh2, a coarser mesh of k-points may change the gradient by up to a quarter, or by 0.04 × 10²¹ V/m² where it is small.", "The remaining notes are on the crystal's structure and ground state.", "The crystal lies 24 meV per atom above another structure of this formula, one from Alexandria in space group Cmmm."]}, "run_times": {"this_property": ["r²SCAN single point with electric field gradients (6 atoms, 4,332 k-points): 10 s on 16 vCPUs (AMD EPYC).", "r²SCAN single point with electric field gradients (6 atoms, 2,250 k-points): 21 s on 4 vCPUs (AMD EPYC).", "Together these used 4.1 vCPU-minutes."]}}